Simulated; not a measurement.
{"formula": "Sr3Al2WO9", "space_group": "P-3m1", "property": "elastic stiffness", "method": {"name": "r²SCAN, from the stresses under strains of about 1% with the atoms relaxed, at 0 K", "program": "dft", "known_error": "In our tests of r²SCAN on semiconductors and insulators without moments, the bulk modulus was typically 6% from the measured one (167 crystals), and the shear modulus 4%, mostly too high (57)."}, "notes": ["The constants are the independent ones, in Voigt's notation, with x along a and y in the plane of a and b.", "The first three moduli are a polycrystal's, as Hill's means of Reuss's and Voigt's bounds, and they give the sound speeds and the Debye temperature. The hydrostatic bulk modulus is a single crystal's, in the limit of zero pressure. The minimum conductivity is Cahill's estimate of what vibrations alone would carry in the same solid fully disordered, at high temperature, and isn't the crystal's.", "An elastically stable crystal can still have unstable vibrations.", "The values leave out spin–orbit coupling.", "The remaining notes are on the crystal's structure and ground state.", "The gap in r²SCAN is typically 20 to 30% too narrow, by our tests.", "With spin–orbit coupling a gap in r²SCAN is usually too narrow, so it needn't be nearer the real one than the gap without."], "structure": {"cell": {"a": 5.426, "c": 6.684}, "sites": [["Sr", "1a", 0, 0, 0], ["Sr", "2d", "1/3", "2/3", 0.3143], ["Al", "2d", "1/3", "2/3", 0.8522], ["W", "1b", 0, 0, 0.5], ["O", "3e", 0.5, 0, 0], ["O", "6i", 0.1669, 0.8331, 0.6651]], "relaxed_in": "r²SCAN", "starting_structure": "a calculated one from the Alexandria database"}, "values": {"bulk_modulus_GPa": 176, "shear_modulus_GPa": 109, "young_modulus_GPa": 270, "poisson_ratio": 0.24, "elastically_stable": true, "elastic_constants_GPa": {"C11": 344, "C12": 105, "C13": 81.6, "C33": 364, "C44": 95.7, "C14": 33.3}, "density_g_per_cm3": 6.28, "hydrostatic_bulk_modulus_GPa": 176, "bulk_modulus_bounds_GPa": [176, 176], "shear_modulus_bounds_GPa": [103, 114], "universal_anisotropy_index": 0.58, "bulk_over_shear_modulus": 1.62, "young_moduli_along_x_y_z_GPa": [284, 284, 334], "linear_compressibilities_along_x_y_z_per_TPa": [1.88, 1.88, 1.9], "longitudinal_sound_speed_km_per_s": 7.15, "transverse_sound_speed_km_per_s": 4.16, "mean_sound_speed_km_per_s": 4.61, "debye_temperature_K": 611, "minimum_lattice_thermal_conductivity_W_per_m_K": 1.7}, "ground_state": {"method": "r²SCAN", "program": "dft", "energy_above_hull_meV_per_atom": 0, "magnetic_order": "none"}, "run_times": {"this_property": ["r²SCAN relaxation in a fixed cell for the elastic constants, 4 runs (15 atoms, 135 k-points): from 9 s (4 steps) to 17 s (5 steps) on 16 vCPUs (AMD EPYC), summing to 55 s."]}}